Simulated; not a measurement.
{"formula": "Y4PdAg2Ga", "space_group": "R-3m", "property": "orbital make-up of the electronic states", "method": {"name": "r²SCAN, with Löwdin's projections of the states", "program": "our DFT code", "known_error": "In our tests on 61 crystals, our DFT code and VASP agreed within 0.05 eV on a centre and 1 point on a share nine times in ten, but another choice of orbitals often changes a share by 10 to 60% of itself, and typically moves a centre by 0.1 eV, or by 0.3 for an early metal's d and 0.7 for a metal's p."}, "notes": ["Our DFT code projects the states on free atoms' orbitals, made orthogonal by Löwdin's method, and our own script averages over energy, so counts and shares are approximate.", "A shell's centre is the mean energy of the middle 80% of its filled states, over all its element's atoms, and its marks are the means around their 10% and 90% points. Its count includes its share of the bonds, so a formally empty shell has one too.", "Energies are from the Fermi level, and states are counted down to −12 eV, or −17 for Y 4d, Ga 4s and Ga 4p. A shell may have gaps between its marks, so its centre is a mean and needn't be a level. Weight in a distant band can pull a mark far out, and the centre too.", "Densities of states are of both spins, and are converged to about 5%, except beside narrow peaks and in dips. Those at the Fermi level are averaged over about 0.1 eV, so beside a steep edge they take in its tail.", "The rest of the states lies in shells that aren't named, such as most elements' outer s, or in no orbital, as between the atoms. Most metals' empty p shells aren't projected on, so their neighbours' counts and shares take in part of that weight.", "The d shell of Y is wide enough to take in part of the neighbours' states, so its weight in the filled states and at the Fermi level can be too high."], "values": {"filled_shells": {"Y 4d": {"electrons_per_atom": 2.1, "centre_eV": -2.13, "lower_mark_eV": -5.2, "upper_mark_eV": -0.3}, "Pd 4d": {"electrons_per_atom": 9.3, "centre_eV": -3.34, "lower_mark_eV": -3.9, "upper_mark_eV": -2.7}, "Ag 4d": {"electrons_per_atom": 9.7, "centre_eV": -5.4, "lower_mark_eV": -5.5, "upper_mark_eV": -5.0}, "Ga 4s": {"electrons_per_atom": 1.2, "centre_eV": -6.34, "lower_mark_eV": -7.3, "upper_mark_eV": -3.6}, "Ga 4p": {"electrons_per_atom": 2.6, "centre_eV": -1.9, "lower_mark_eV": -4.5, "upper_mark_eV": -0.7}}, "states_at_the_fermi_level_per_eV_per_atom": 0.63, "mean_states_per_eV_per_atom_in_ranges_from_the_fermi_level": {"−1.5 to 0 eV": 0.57, "−0.3 to 0 eV": 0.53, "0 to 0.3 eV": 0.68, "0 to 1.5 eV": 0.82}, "shares_at_the_fermi_level_percent": {"Y 4d": 65, "Ga 4p": 8, "Pd 4d": 3, "Ag 4d": 3, "the rest": 20}, "states_at_the_fermi_level_per_eV_per_atom_of_its_element": {"Y 4d": 0.82, "Pd 4d": 0.14, "Ag 4d": 0.067, "Ga 4s": 0.023, "Ga 4p": 0.43}}, "structure": {"cell": {"a": 5.059, "c": 24.832}, "sites": [["Y", "6c", 0, 0, 0.1224], ["Y", "6c", 0, 0, 0.373], ["Pd", "3a", 0, 0, 0], ["Ag", "6c", 0, 0, 0.2469], ["Ga", "3b", 0, 0, 0.5]], "relaxed_in": "r²SCAN", "starting_structure": "a calculated one from the Alexandria database"}, "ground_state": {"method": "r²SCAN", "program": "our DFT code", "energy_above_hull_meV_per_atom": 23, "magnetic_order": "none"}, "notes_on_the_results": {"notes": ["Within 1.5 eV of the Fermi level the density of states, per eV and atom and averaged over about 0.1 eV, is highest (1.22) at +1.45 eV. Within 1.5 eV of the Fermi level it is lowest (0.34) at +1.10 eV."]}, "run_times": {"this_property": ["Our DFT code, r²SCAN single point with density of states (8 atoms, 8×8×8 k-mesh, 15×15×15 k-mesh for the density of states): 25 s on 16 vCPUs (AMD EPYC)."]}}